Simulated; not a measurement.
{"formula": "Pd2PtGe", "space_group": "P4/mmm", "property": "Bader charges", "method": {"name": "r²SCAN, with Bader's analysis of the density", "program": "our DFT code", "known_error": "In our tests on over 100 crystals, our DFT code's and VASP's mean charges of an element differed by 0.01 e in the median, and by about 0.3 e at most, in perchlorates, where our DFT code's match a calculation with all the electrons."}, "notes": ["A Bader charge is not an oxidation state: in a salt it's usually smaller, and in an alloy it also counts how the atoms share the space.", "Our own script averages the atoms' charges, and gives any maximum of the density on a bond between two like atoms of a non-metal or metalloid to those atoms.", "Electrons between the atoms, as in an electride, count as an atom's unless the density has a maximum there.", "The values leave out spin–orbit coupling."], "structure": {"cell": {"a": 3.877, "c": 3.964}, "sites": [["Pd", "2e", 0, 0.5, 0.5], ["Pt", "1a", 0, 0, 0], ["Ge", "1c", 0.5, 0.5, 0]], "relaxed_in": "r²SCAN", "starting_structure": "a calculated one from the Alexandria database"}, "values": {"mean_charges_e": {"Pd": -0.08, "Pt": -0.46, "Ge": 0.63}, "mean_basin_volumes_Å3": {"Pd": 14.7, "Pt": 17.4, "Ge": 12.9}}, "ground_state": {"method": "r²SCAN", "program": "our DFT code", "energy_above_hull_meV_per_atom": 82, "magnetic_order": "none"}, "notes_on_the_results": {"notes": ["The remaining notes are on the crystal's structure and ground state.", "Another structure of this formula, one from Alexandria in space group Fmmm, lies 66 meV per atom below the crystal."]}, "run_times": {"this_property": ["Our DFT code, r²SCAN single point with Bader charges (4 atoms, 3,528 k-points): 19 s on 4 vCPUs (AMD EPYC)."]}}